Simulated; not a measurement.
{"formula": "SeS2", "space_group": "C2", "property": "electric field gradients and quadrupole couplings", "method": {"name": "r²SCAN+rVV10", "program": "dft", "known_error": "In our tests on 74 crystals, 83 quadrupole couplings of various elements lay typically 10% from the measured ones, and within 25% four times in five, though small ones can be far off."}, "notes": ["The gradients are for atoms at rest. Vzz is the tensor's principal value of largest size. A coupling is the size of eQVzz/h, for the isotope's tabulated quadrupole moment Q (Stone, IAEA, INDC(NDS)-0833, 2021).", "The remaining notes are on the crystal's structure and ground state.", "The gap in r²SCAN+rVV10 is typically 20 to 30% too narrow, by our tests."], "values": {"sites": {"Se": {"Vzz_1e21_V_per_m2": -64.1, "asymmetry": 0.32}, "S": {"Vzz_1e21_V_per_m2": -24.5, "asymmetry": 0.55, "Vzz_axis": "at 88° to its shortest bond (to S)", "isotope": "33S", "quadrupole_coupling_size_MHz": 41.2, "highest_NQR_line_MHz": 21.6}}}, "structure": {"cell": {"a": 7.698, "b": 4.287, "c": 4.612, "beta": 90.78}, "sites": [["Se", "2a", 0, 0, 0], ["S", "4c", 0.0955, 0.3271, 0.3458]], "relaxed_in": "r²SCAN+rVV10", "starting_structure": "a calculated one from the Alexandria database"}, "ground_state": {"method": "r²SCAN+rVV10", "program": "dft", "energy_above_hull_meV_per_atom": 49, "magnetic_order": "none"}, "notes_on_the_results": {"notes": ["By Löwdin's projections, S's p orbital along the axis of Vzz holds 1.81 electrons, and the two across it 1.16 each on average. These counts move charge from anions to cations, so they compare only between sites with like neighbours, and to about 0.03 electron. In our tests such counts followed large changes of a gradient, but not always those of about 10%."]}, "run_times": {"this_property": ["r²SCAN+rVV10 single point with electric field gradients (3 atoms, 480 k-points): 8 s on 4 vCPUs (AMD EPYC).", "r²SCAN+rVV10 single point (3 atoms, 480 k-points): 18 s on 4 vCPUs (Intel Xeon).", "Together these used 1.7 vCPU-minutes."]}}